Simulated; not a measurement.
{"formula": "KIrCl6", "space_group": "F-43m", "property": "magnetic moments under pressure", "method": {"name": "r²SCAN+rVV10, from cells of slightly less and more volume with the shape and atoms relaxed, at 0 K", "program": "dft", "known_error": "In our tests of r²SCAN on three strongly magnetic metals, the net moment's fall with pressure was within 12% of the measured one in two of them, but three times too small in YFe₂, and in 29 crystals whose d ln m/d ln V was 1 or more, another meta-GGA found no magnetic order in half, and typically differed by a factor of two in the rest."}, "notes": ["The values leave out spin–orbit coupling.", "The remaining notes are on the crystal's structure and ground state.", "Without a U, r²SCAN+rVV10 can turn an insulating oxide or halide with moments into a metal.", "The magnetic orders were compared without spin–orbit coupling, which is strong on Ir, and can change which is lowest.", "r²SCAN+rVV10 can give a metal moments that are too large, or that the real one lacks, and can choose the wrong order."], "caution": "The crystal's structure or ground state is in some doubt; see the notes after the results.", "values": {"log_moment_slope_with_log_volume": 0.06, "hydrostatic_bulk_modulus_GPa": 17.1}, "structure": {"cell": {"a": 9.533}, "sites": [["K", "4a", 0, 0, 0], ["Ir", "4c", 0.25, 0.25, 0.25], ["Cl", "24g", 0.0087, 0.25, 0.25]], "relaxed_in": "r²SCAN+rVV10", "starting_structure": "a calculated one, made by putting other elements into a structure from the Materials Project or the Crystallography Open Database and relaxing it with the learned potential PET-OMat"}, "ground_state": {"method": "r²SCAN+rVV10", "program": "dft", "energy_above_hull_meV_per_atom": 44, "magnetic_order": "ferromagnetic"}, "notes_on_the_results": {"notes": ["With 2% less and more volume (steps of 0.02 in ln V), and the shape and atoms relaxed, in the same magnetic order, the pressure changes by +0.37 and −0.31 GPa, which is a bulk modulus of 17.1 GPa.", "The integral of the spin density's size, which is 0.26 μB per atom, changes by −0.12% when squeezed and by +0.11% when stretched, so d ln m/d ln V is 0.06. The net moment doesn't change.", "The remaining notes are on the crystal's structure and ground state.", "Another structure of this formula, one from Alexandria in space group C2/c, lies 21 meV per atom below the crystal.", "Spin–orbit coupling takes the ground state's density of states at the Fermi level from 0.63 to 0.36 per eV per atom. So large a change may come from a sharp peak, and is then unreliable.", "By the formula's charges, its Ir has four 5d electrons, and in an octahedron spin–orbit coupling usually leaves such an ion with no moment (J = 0). So the real crystal may well have no moments on Ir, and no order of them. In our tests K₂OsBr₆ and Ba₂YIrO₆ kept their moments even with the coupling, though both are really non-magnetic (Warzanowski et al., doi:10.1103/PhysRevB.108.125120, 2023; and Hammerath et al., arXiv:1707.06027, 2017)."]}, "run_times": {"this_property": ["r²SCAN+rVV10 relaxation in a fixed cell, 3 runs (8 atoms, 432 k-points, spin-polarised): from 12 s (1 step) to 17 s (3 steps) on 16 vCPUs (Intel Xeon), summing to 44 s."]}}